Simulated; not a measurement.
{"formula": "Ba2ZnAl2", "space_group": "Immm", "property": "orbital make-up of the electronic states", "method": {"name": "r²SCAN, with Löwdin's projections of the states", "program": "our DFT code", "known_error": "In our tests on 61 crystals, our DFT code and VASP agreed within 0.05 eV on a centre and 1 point on a share nine times in ten, but another choice of orbitals often changes a share by 10 to 60% of itself, and typically moves a centre by 0.1 eV, or by 0.3 for an early metal's d and 0.7 for a metal's p."}, "notes": ["Our DFT code projects the states on free atoms' orbitals, made orthogonal by Löwdin's method, and our own script averages over energy, so counts and shares are approximate.", "A shell's centre is the mean energy of the middle 80% of its filled states, over all its element's atoms, and its marks are the means around their 10% and 90% points. Its count includes its share of the bonds, so a formally empty shell has one too.", "In our tests against measurement (in arXiv:1505.05245 and arXiv:2007.11150), r²SCAN put the d states of Zn and Cd 1.6 to 3.2 eV too high.", "Energies are from the Fermi level, and states are counted down to −17 eV. A shell may have gaps between its marks, so its centre is a mean and needn't be a level. Weight in a distant band can pull a mark far out, and the centre too.", "Densities of states are of both spins, and are converged to about 5%, except beside narrow peaks and in dips. Those at the Fermi level are averaged over about 0.1 eV, so beside a steep edge they take in its tail.", "The rest of the states lies in shells that aren't named, such as most elements' outer s, or in no orbital, as between the atoms. Most metals' empty p shells aren't projected on, so their neighbours' counts and shares take in part of that weight.", "The empty d shell of Ba is projected on for the shares, and not for the counts.", "The d shell of Ba is wide enough to take in part of the neighbours' states, so its weight at the Fermi level can be too high.", "These states are calculated without spin–orbit coupling, which would split Ba 5p."], "caution": "The crystal's structure or ground state is in some doubt; see the notes after the results.", "values": {"filled_shells": {"Ba 5p": {"electrons_per_atom": 6.0, "centre_eV": -14.15, "lower_mark_eV": -14.5, "upper_mark_eV": -13.9}, "Zn 3d": {"electrons_per_atom": 9.9, "centre_eV": -7.35, "lower_mark_eV": -7.6, "upper_mark_eV": -7.1}, "Al 3p": {"electrons_per_atom": 3.1, "centre_eV": -1.67, "lower_mark_eV": -5.8, "upper_mark_eV": -0.3}}, "states_at_the_fermi_level_per_eV_per_atom": 0.58, "mean_states_per_eV_per_atom_in_ranges_from_the_fermi_level": {"−1.5 to 0 eV": 0.7, "−0.3 to 0 eV": 0.61, "0 to 0.3 eV": 0.62, "0 to 1.5 eV": 0.63}, "shares_at_the_fermi_level_percent": {"Ba 5d": 44, "Al 3p": 40, "the rest": 16}, "states_at_the_fermi_level_per_eV_per_atom_of_its_element": {"Ba 5d": 0.64, "Zn 3d": 0.011, "Al 3p": 0.57}}, "structure": {"cell": {"a": 4.341, "b": 7.146, "c": 10.434}, "sites": [["Ba", "4i", 0, 0, 0.3218], ["Zn", "2b", 0, 0.5, 0.5], ["Al", "4g", 0, 0.1877, 0]], "relaxed_in": "r²SCAN", "starting_structure": "a calculated one from the Alexandria database"}, "ground_state": {"method": "r²SCAN", "program": "our DFT code", "energy_above_hull_meV_per_atom": 61, "magnetic_order": "ferromagnetic", "kind_of_order_is_decided_in_this_method": false}, "notes_on_the_results": {"notes": ["Within 1.5 eV of the Fermi level the density of states, per eV and atom and averaged over about 0.1 eV, is highest (0.84) at −1.35 eV. Within 1.5 eV of the Fermi level it is lowest (0.53) at +0.65 eV.", "The remaining notes are on the crystal's structure and ground state.", "The magnetic order is undecided, since a rougher run with opposed spins, which are slight within the atomic spheres, ended near or below parallel spins and wasn't followed up. DFT often gives a metal weak moments that the real one lacks, so this one's may not be real."]}, "run_times": {"this_property": ["Our DFT code, r²SCAN single point with density of states, 2 runs (5 atoms, 10×10×10 k-mesh, 18×18×18 k-mesh for the density of states, spin-polarised): 44 to 78 s each on 16 vCPUs (AMD EPYC).", "Of these, the runs added for the analysis of the shells (methods run: r²SCAN) used 12 vCPU-minutes.", "Of these, the runs added for the analysis of the Fermi level (methods run: r²SCAN) used 21 vCPU-minutes.", "A calculation may also rest on runs that weren't added for it."]}}